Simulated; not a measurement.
{"material": "Au₂Pb on Si(001)", "family": "metallic compounds on silicon and germanium", "design": {"semiconductor": "Si", "face": "(001)", "contact": "Au2Pb"}, "name": "Au₂Pb on Si(001)", "semiconductor": "Si", "semiconductor_face": "(001)", "contact": "Au2Pb", "contact_structure": "relaxed from COD 1510457", "contact_space_group": "Fd-3m", "spin": "none, so any magnetic order is left out", "terminating_element": null, "segregated_element": null, "method": "Periodic cells of alternating semiconductor and contact, each with two interfaces and its own orientation of the contact, which takes the strain. The learned potential PET-MAD chose each cell's endings and arrangement. Our DFT code then relaxed all but the semiconductor's middle in r²SCAN (PAW, 480 eV). A barrier joins r²SCAN's Fermi level to the bulk's HSE06 band edges through the electrostatic potential in that middle, with spin–orbit coupling in the valence edge. It and the interface energy are means of the cell's two interfaces. The interface energy is against the bulk semiconductor and the strained contact, whose strain energy is the learned potential's, at the chemical potentials given, which are in the middle of any range that is left free, and against the pure element for any added atoms. That with no reservoir has each cell at the potentials that favour it least, of those that the two crystals allow. A relaxation has settled once its forces are under 0.12 eV/Å and the next step promises under 0.03 eV, or once they are under 0.35 eV/Å and two steps have gained under 0.03 eV.", "check_against_measurements": {"summary": "This method failed its comparison with measurements on such contacts. Against published barriers of 12 compound contacts on Si and Ge, half of them sputtered nitrides and most with one reading, it was 0.30 eV off (root mean square). The difference between two contacts was 0.36 eV off, which is worse than the 0.26 eV of predicting none, and had the right sign in only 7 of 18 pairs that differ by 0.2 eV or more. Three of the nitrides, including the worst miss, had an amorphous layer at the interface, which the calculation lacks, but it fails without them too. SiGe and interface energies are unchecked. So these values are this method's, and aren't known to be a real contact's.", "properties": {}}, "notes": ["every interface is clean and at 0 K; the search lets the outer 3 to 4 Å of each crystal mix, which for a reactive metal can take up most or all of the contact, as that may be only 11 Å thick", "the search is short and can miss the lowest arrangement, and the barriers have no image lowering or band bending", "the k-mesh is shifted to leave out the zone's centre, so states at a band's very edge aren't sampled; a negative barrier means that the Fermi level lies in the band, and its size is rough", "VASP supplied the band edges' small steps from the k-mesh to the true extrema, and the spin–orbit shift"], "electron_barrier_eV": 0.62, "hole_barrier_eV": 0.5, "hse06_band_gap_eV": 1.12, "interface_energy_J_per_m2": 0.44, "interface_energy_with_no_reservoir_J_per_m2": 0.46, "values_are": "means over the cells", "cells_without_a_result": 0, "barrier_standard_error_eV": 0.07, "barrier_standard_error_is": "from the 0.14 eV by which such a contact's cells usually scatter", "chemical_potentials_against_the_elements_eV": {"Si": 0.0, "Au": -0.04, "Pb": -0.09}, "cells": [{"contact_face": "(110)", "contact_strains_percent": [1.5, -4.3], "area_angstrom2": 88.8, "formula": "Au37Pb15Si108", "electron_barrier_eV": 0.59, "hole_barrier_eV": 0.53, "interface_energy_J_per_m2": 0.34, "k_mesh": [4, 2, 1], "largest_force_eV_per_angstrom": 0.057, "relaxation_settled": true, "thickest_mixed_layer_angstrom": 0.0, "contact_atoms": 52, "contact_atoms_over_3.6_angstrom_from_the_semiconductors": 29, "structure_from_the_learned_potential": {"lattice_angstrom": [[7.693, 0.0, 0.0], [0.0, 11.539, 0.0], [3.839, -3.143, 37.784]], "species": ["Au", "Au", "Au", "Au", "Au", "Au", "Pb", "Pb", "Pb", "Au", "Au", "Au", "Au", "Au", "Au", "Si", "Si", "Si", "Si", "Si", "Si", "Si", "Si", "Si", "Si", "Si", "Si", "Si", "Si", "Si", "Si", "Si", "Si", "Si", "Si", "Si", "Si", "Si", "Si", "Si", "Si", "Si", "Si", "Si", "Si", "Si", "Si", "Si", "Si", "Si", "Si", "Si", "Si", "Si", "Si", "Si", "Si", "Si", "Si", "Si", "Si", "Si", "Si", "Si", "Si", "Si", "Si", "Si", "Si", "Si", "Si", "Si", "Si", "Si", "Si", "Si", "Si", "Si", "Si", "Si", "Si", "Si", "Si", "Si", "Si", "Si", "Si", "Si", "Si", "Si", "Si", "Si", "Si", "Si", "Si", "Si", "Si", "Si", "Si", "Si", "Si", "Si", "Si", "Si", "Si", "Si", "Si", "Si", "Si", "Si", "Si", "Si", "Si", "Si", "Si", "Si", "Si", "Si", "Si", "Si", "Si", "Si", "Si", "Au", "Au", "Au", "Au", "Au", "Au", "Pb", "Pb", "Pb", "Pb", "Au", "Au", "Au", "Au", "Au", "Au", "Au", "Au", "Au", "Au", "Au", "Pb", "Pb", "Pb", "Pb", "Au", "Au", "Au", "Au", "Au", "Au", "Au", "Au", "Pb", "Pb", "Pb", "Pb"], "cartesian_positions_angstrom": [[2.021, 4.9, -15.922], [5.57, 1.833, -15.592], [0.172, 0.539, -14.724], [0.143, 9.263, -14.454], [7.702, 6.3, -14.472], [7.671, 3.417, -14.756], [3.936, 9.629, -14.655], [4.473, 5.8, -14.618], [2.983, 1.919, -14.357], [2.01, 7.706, -12.993], [5.718, 0.186, -13.033], [5.814, 7.865, -13.029], [1.967, 10.986, -12.933], [1.947, 4.413, -13.0], [5.632, 3.513, -12.981], [7.668, 3.864, -11.675], [7.68, 11.524, -11.621], [3.916, 7.724, -11.557], [3.858, 11.509, -11.55], [0.035, 7.704, -11.571], [3.782, 3.9, -11.537], [0.018, 1.938, -10.286], [7.678, 5.757, -10.248], [0.008, 9.629, -10.215], [3.795, 1.933, -10.231], [3.878, 5.807, -10.185], [3.882, 9.618, -10.168], [5.768, 1.934, -8.907], [1.916, 5.778, -8.866], [1.93, 9.626, -8.84], [5.8, 9.617, -8.817], [5.792, 5.778, -8.828], [1.897, 1.926, -8.847], [5.775, 3.837, -7.499], [1.918, 7.695, -7.488], [5.778, 0.024, -7.5], [1.919, 3.856, -7.493], [1.917, 11.547, -7.479], [5.784, 7.695, -7.465], [3.852, 0.006, -6.129], [3.849, 3.845, -6.132], [3.847, 7.691, -6.123], [-0.003, 0.004, -6.121], [-0.001, 3.845, -6.126], [0.007, 7.693, -6.111], [3.846, 1.923, -4.76], [3.846, 5.77, -4.76], [3.846, 9.616, -4.76], [0.0, 1.923, -4.76], [0.0, 5.77, -4.76], [0.0, 9.616, -4.76], [5.77, 9.616, -3.4], [5.77, 1.923, -3.4], [5.77, 5.77, -3.4], [1.923, 9.616, -3.4], [1.923, 1.923, -3.4], [1.923, 5.77, -3.4], [5.77, 11.539, -2.04], [5.77, 3.846, -2.04], [5.77, 7.693, -2.04], [1.923, 11.539, -2.04], [1.923, 3.846, -2.04], [1.923, 7.693, -2.04], [0.0, 7.693, -0.68], [0.0, 0.0, -0.68], [0.0, 3.846, -0.68], [3.846, 7.693, -0.68], [3.846, 0.0, -0.68], [3.846, 3.846, -0.68], [0.0, 9.616, 0.68], [0.0, 1.923, 0.68], [0.0, 5.77, 0.68], [3.846, 9.616, 0.68], [3.846, 1.923, 0.68], [3.846, 5.77, 0.68], [1.923, 5.77, 2.04], [1.923, 9.616, 2.04], [1.923, 1.923, 2.04], [5.77, 5.77, 2.04], [5.77, 9.616, 2.04], [5.77, 1.923, 2.04], [1.923, 7.693, 3.4], [1.923, 11.539, 3.4], [1.923, 3.846, 3.4], [5.77, 7.693, 3.4], [5.77, 11.539, 3.4], [5.77, 3.846, 3.4], [3.846, 3.846, 4.76], [3.846, 7.693, 4.76], [3.846, 0.0, 4.76], [0.0, 3.846, 4.76], [0.0, 7.693, 4.76], [0.0, 0.0, 4.76], [3.843, 5.769, 6.119], [3.843, 9.617, 6.129], [3.843, 1.921, 6.13], [7.692, 5.768, 6.117], [7.693, 9.62, 6.125], [7.691, 1.919, 6.124], [1.919, 5.768, 7.478], [5.769, 5.761, 7.474], [1.917, 9.623, 7.497], [5.772, 1.913, 7.491], [1.916, 1.913, 7.495], [5.772, 9.617, 7.49], [5.782, 3.842, 8.842], [1.897, 7.689, 8.841], [1.921, 3.846, 8.841], [5.774, 11.534, 8.87], [5.764, 7.681, 8.835], [1.92, 11.538, 8.883], [3.851, 3.826, 10.189], [7.701, 3.866, 10.221], [3.832, 7.694, 10.177], [7.67, 7.656, 10.224], [3.855, 11.539, 10.25], [-0.005, 11.528, 10.26], [0.062, 1.955, 11.57], [3.821, 5.763, 11.502], [3.925, 1.941, 11.601], [3.797, 9.586, 11.574], [7.614, 9.565, 11.581], [7.668, 5.76, 11.635], [5.857, 2.155, 13.039], [5.666, 5.77, 12.996], [1.868, 9.391, 12.988], [2.01, 1.996, 13.039], [1.971, 5.752, 12.996], [5.678, 9.484, 13.047], [0.001, 0.034, 14.403], [3.816, -0.043, 14.552], [3.958, 3.792, 14.655], [3.646, 7.698, 14.72], [0.149, 3.047, 14.848], [7.655, 5.821, 14.801], [-0.061, 8.599, 14.817], [1.815, 4.59, 16.475], [5.754, 1.552, 16.116], [5.927, 7.23, 16.469], [1.825, 10.102, 16.284], [3.826, 3.018, 17.652], [3.892, 8.76, 17.673], [3.739, 0.109, 17.675], [3.877, 5.891, 17.824], [6.592, 4.398, 17.552], [6.634, 10.265, 17.503], [1.088, 7.324, 17.616], [1.053, 1.565, 17.446], [2.44, 4.422, 19.675], [1.91, 10.025, 19.243], [5.779, 1.513, 19.007], [5.6, 7.37, 19.438], [0.11, 5.853, 20.204], [-0.016, 0.075, 20.455], [0.144, 3.018, 20.19], [-0.101, 8.648, 20.8], [2.78, 7.29, 20.822], [2.861, 1.56, 20.496], [4.862, 10.19, 20.469], [5.143, 4.624, 20.999]]}, "structure_relaxed_in_r2scan": {"lattice_angstrom": [[7.693, 0.0, 0.0], [0.0, 11.539, 0.0], [3.941, -3.398, 37.83]], "species": ["Au", "Au", "Au", "Au", "Au", "Au", "Pb", "Pb", "Pb", "Au", "Au", "Au", "Au", "Au", "Au", "Si", "Si", "Si", "Si", "Si", "Si", "Si", "Si", "Si", "Si", "Si", "Si", "Si", "Si", "Si", "Si", "Si", "Si", "Si", "Si", "Si", "Si", "Si", "Si", "Si", "Si", "Si", "Si", "Si", "Si", "Si", "Si", "Si", "Si", "Si", "Si", "Si", "Si", "Si", "Si", "Si", "Si", "Si", "Si", "Si", "Si", "Si", "Si", "Si", "Si", "Si", "Si", "Si", "Si", "Si", "Si", "Si", "Si", "Si", "Si", "Si", "Si", "Si", "Si", "Si", "Si", "Si", "Si", "Si", "Si", "Si", "Si", "Si", "Si", "Si", "Si", "Si", "Si", "Si", "Si", "Si", "Si", "Si", "Si", "Si", "Si", "Si", "Si", "Si", "Si", "Si", "Si", "Si", "Si", "Si", "Si", "Si", "Si", "Si", "Si", "Si", "Si", "Si", "Si", "Si", "Si", "Si", "Si", "Au", "Au", "Au", "Au", "Au", "Au", "Pb", "Pb", "Pb", "Pb", "Au", "Au", "Au", "Au", "Au", "Au", "Au", "Au", "Au", "Au", "Au", "Pb", "Pb", "Pb", "Pb", "Au", "Au", "Au", "Au", "Au", "Au", "Au", "Au", "Pb", "Pb", "Pb", "Pb"], "cartesian_positions_angstrom": [[2.121, 5.153, -15.825], [5.521, 2.124, -15.623], [0.057, 0.674, -14.729], [0.078, 9.396, -14.441], [7.642, 6.422, -14.539], [7.766, 3.525, -14.856], [3.774, 9.649, -14.801], [4.538, 5.839, -14.537], [2.997, 1.902, -14.384], [1.941, 7.772, -12.99], [5.768, -0.335, -13.03], [5.772, 8.01, -12.997], [1.916, 11.098, -12.935], [1.94, 4.329, -12.987], [5.726, 3.522, -13.03], [7.677, 3.854, -11.62], [7.664, 11.516, -11.552], [3.86, 7.701, -11.557], [3.877, 11.465, -11.579], [-0.008, 7.682, -11.548], [3.851, 3.872, -11.582], [0.018, 1.932, -10.255], [7.674, 5.746, -10.223], [0.002, 9.604, -10.184], [3.834, 1.906, -10.273], [3.88, 5.774, -10.207], [3.851, 9.594, -10.168], [5.766, 1.924, -8.897], [1.927, 5.763, -8.874], [1.923, 9.607, -8.821], [5.777, 9.6, -8.816], [5.778, 5.774, -8.823], [1.93, 1.904, -8.869], [5.77, 3.831, -7.497], [1.922, 7.674, -7.486], [5.774, 0.012, -7.501], [1.929, 3.838, -7.509], [1.924, 11.539, -7.479], [5.776, 7.687, -7.455], [3.853, 0.004, -6.126], [3.846, 3.843, -6.13], [3.842, 7.688, -6.116], [-0.002, 0.004, -6.124], [0.006, 3.842, -6.134], [0.009, 7.69, -6.112], [3.846, 1.923, -4.76], [3.846, 5.77, -4.76], [3.846, 9.616, -4.76], [0.0, 1.923, -4.76], [0.0, 5.77, -4.76], [0.0, 9.616, -4.76], [5.77, 9.616, -3.4], [5.77, 1.923, -3.4], [5.77, 5.77, -3.4], [1.923, 9.616, -3.4], [1.923, 1.923, -3.4], [1.923, 5.77, -3.4], [5.77, 11.539, -2.04], [5.77, 3.846, -2.04], [5.77, 7.693, -2.04], [1.923, 11.539, -2.04], [1.923, 3.846, -2.04], [1.923, 7.693, -2.04], [0.0, 7.693, -0.68], [0.0, 0.0, -0.68], [0.0, 3.846, -0.68], [3.846, 7.693, -0.68], [3.846, 0.0, -0.68], [3.846, 3.846, -0.68], [0.0, 9.616, 0.68], [0.0, 1.923, 0.68], [0.0, 5.77, 0.68], [3.846, 9.616, 0.68], [3.846, 1.923, 0.68], [3.846, 5.77, 0.68], [1.923, 5.77, 2.04], [1.923, 9.616, 2.04], [1.923, 1.923, 2.04], [5.77, 5.77, 2.04], [5.77, 9.616, 2.04], [5.77, 1.923, 2.04], [1.923, 7.693, 3.4], [1.923, 11.539, 3.4], [1.923, 3.846, 3.4], [5.77, 7.693, 3.4], [5.77, 11.539, 3.4], [5.77, 3.846, 3.4], [3.846, 3.846, 4.76], [3.846, 7.693, 4.76], [3.846, 0.0, 4.76], [0.0, 3.846, 4.76], [0.0, 7.693, 4.76], [0.0, 0.0, 4.76], [3.846, 5.771, 6.116], [3.851, 9.621, 6.131], [3.84, 1.921, 6.129], [7.696, 5.77, 6.115], [7.693, 9.621, 6.127], [7.7, 1.922, 6.125], [1.925, 5.773, 7.476], [5.772, 5.775, 7.468], [1.924, 9.634, 7.492], [5.773, 1.927, 7.478], [1.921, 1.925, 7.51], [5.776, 9.628, 7.502], [5.767, 3.855, 8.822], [1.922, 7.7, 8.826], [1.926, 3.864, 8.855], [5.784, 11.563, 8.863], [5.772, 7.686, 8.84], [1.926, 11.541, 8.888], [3.863, 3.865, 10.203], [7.677, 3.883, 10.198], [3.838, 7.692, 10.187], [7.701, 7.675, 10.2], [3.871, 11.562, 10.243], [-0.003, 11.559, 10.266], [0.019, 1.992, 11.574], [3.845, 5.784, 11.556], [3.864, 1.962, 11.588], [3.92, 9.607, 11.546], [7.682, 9.582, 11.56], [7.674, 5.778, 11.587], [5.781, 2.133, 13.02], [5.736, 5.974, 13.007], [1.975, 9.479, 12.916], [1.963, 2.184, 13.023], [1.93, 5.575, 12.988], [5.772, 9.297, 13.027], [-0.059, -0.001, 14.476], [3.7, 0.029, 14.559], [4.204, 3.973, 14.776], [3.351, 7.597, 14.76], [0.004, 2.994, 14.84], [7.674, 5.781, 14.908], [0.18, 8.564, 14.776], [1.845, 4.378, 16.398], [5.696, 1.322, 16.252], [5.849, 7.431, 16.21], [1.748, 10.285, 16.466], [3.952, 3.026, 17.657], [3.793, 8.718, 17.568], [3.683, 0.12, 17.915], [3.919, 5.89, 17.546], [6.669, 4.419, 17.566], [6.55, 10.227, 17.536], [0.958, 7.365, 17.632], [1.05, 1.571, 17.452], [2.405, 4.502, 19.474], [2.034, 9.876, 19.394], [5.716, 1.538, 19.191], [5.551, 7.403, 19.337], [-0.034, 5.748, 20.083], [-0.035, -0.04, 20.434], [0.237, 2.906, 20.207], [-0.013, 8.514, 20.866], [2.813, 7.156, 20.869], [2.935, 1.643, 20.583], [4.881, 10.068, 20.526], [5.028, 4.553, 20.97]]}}, {"contact_face": "(110)", "contact_strains_percent": [1.5, -4.3], "area_angstrom2": 88.8, "formula": "Au36Pb16Si108", "electron_barrier_eV": 0.66, "hole_barrier_eV": 0.46, "interface_energy_J_per_m2": 0.5, "rough_electron_barriers_at_the_semiconductors_upper_and_lower_faces_from_the_field_in_its_middle_eV": [0.71, 0.6], "k_mesh": [6, 2, 1], "largest_force_eV_per_angstrom": 0.084, "relaxation_settled": true, "thickest_mixed_layer_angstrom": 0.0, "contact_atoms": 52, "contact_atoms_over_3.6_angstrom_from_the_semiconductors": 30, "structure_from_the_learned_potential": {"lattice_angstrom": [[3.846, 3.846, 0.0], [-11.539, 11.539, 0.0], [-2.974, 6.822, 37.572]], "species": ["Au", "Au", "Au", "Au", "Pb", "Pb", "Pb", "Pb", "Au", "Au", "Au", "Au", "Au", "Au", "Au", "Au", "Si", "Si", "Si", "Si", "Si", "Si", "Si", "Si", "Si", "Si", "Si", "Si", "Si", "Si", "Si", "Si", "Si", "Si", "Si", "Si", "Si", "Si", "Si", "Si", "Si", "Si", "Si", "Si", "Si", "Si", "Si", "Si", "Si", "Si", "Si", "Si", "Si", "Si", "Si", "Si", "Si", "Si", "Si", "Si", "Si", "Si", "Si", "Si", "Si", "Si", "Si", "Si", "Si", "Si", "Si", "Si", "Si", "Si", "Si", "Si", "Si", "Si", "Si", "Si", "Si", "Si", "Si", "Si", "Si", "Si", "Si", "Si", "Si", "Si", "Si", "Si", "Si", "Si", "Si", "Si", "Si", "Si", "Si", "Si", "Si", "Si", "Si", "Si", "Si", "Si", "Si", "Si", "Si", "Si", "Si", "Si", "Si", "Si", "Si", "Si", "Si", "Si", "Si", "Si", "Si", "Si", "Si", "Si", "Au", "Au", "Au", "Au", "Au", "Pb", "Pb", "Pb", "Pb", "Au", "Au", "Au", "Au", "Au", "Au", "Au", "Pb", "Pb", "Au", "Au", "Pb", "Pb", "Au", "Au", "Au", "Au", "Au", "Au", "Pb", "Pb", "Au", "Au", "Pb", "Pb", "Au", "Au"], "cartesian_positions_angstrom": [[-0.71, 6.086, -17.231], [0.954, 1.811, -17.176], [-5.865, 12.72, -17.277], [-5.754, 7.404, -17.078], [-3.135, 7.78, -16.073], [-8.088, 11.34, -16.02], [-7.986, 14.959, -15.808], [-3.493, 4.429, -15.664], [-0.108, 3.847, -15.67], [-4.141, 11.443, -15.524], [-5.89, 9.458, -14.534], [-5.923, 5.974, -14.411], [-5.841, 13.372, -14.365], [-1.938, 1.931, -14.345], [1.436, 1.868, -14.357], [-1.307, 5.918, -14.271], [1.872, 3.808, -12.951], [-5.746, 11.367, -13.028], [-1.837, 3.915, -12.957], [-9.676, 11.497, -12.958], [-1.854, 7.865, -12.951], [-5.776, 7.757, -12.847], [-7.699, 11.495, -11.655], [-7.731, 15.349, -11.588], [-3.792, 7.745, -11.583], [-3.785, 3.938, -11.592], [-3.882, 11.517, -11.56], [0.015, 3.855, -11.534], [-7.7, 13.414, -10.246], [-0.01, 1.899, -10.212], [0.016, 5.826, -10.228], [-7.727, 9.613, -10.227], [-3.806, 5.828, -10.2], [-3.831, 9.626, -10.176], [-9.616, 13.437, -8.864], [-5.788, 9.613, -8.86], [-5.792, 13.456, -8.856], [-1.922, 1.933, -8.847], [-1.892, 5.803, -8.84], [-5.742, 5.791, -8.839], [1.922, 3.837, -7.502], [-1.909, 3.861, -7.489], [-5.778, 11.535, -7.491], [-9.626, 11.529, -7.485], [-5.77, 7.706, -7.477], [-1.906, 7.715, -7.474], [-7.699, 7.692, -6.124], [-7.699, 11.537, -6.124], [-3.831, 3.851, -6.12], [-3.841, 7.698, -6.122], [-11.547, 11.538, -6.125], [0.008, 3.845, -6.124], [-7.693, 9.616, -4.76], [-7.693, 13.462, -4.76], [-3.846, 5.77, -4.76], [-3.846, 9.616, -4.76], [0.0, 1.923, -4.76], [0.0, 5.77, -4.76], [-5.77, 5.77, -3.4], [-5.77, 9.616, -3.4], [-1.923, 1.923, -3.4], [-1.923, 5.77, -3.4], [-9.616, 9.616, -3.4], [-9.616, 13.462, -3.4], [-5.77, 7.693, -2.04], [-5.77, 11.539, -2.04], [-1.923, 3.846, -2.04], [-1.923, 7.693, -2.04], [-9.616, 11.539, -2.04], [1.923, 3.846, -2.04], [-3.846, 3.846, -0.68], [-3.846, 7.693, -0.68], [-11.539, 11.539, -0.68], [0.0, 3.846, -0.68], [-7.693, 7.693, -0.68], [-7.693, 11.539, -0.68], [-3.846, 5.77, 0.68], [-3.846, 9.616, 0.68], [0.0, 1.923, 0.68], [0.0, 5.77, 0.68], [-7.693, 9.616, 0.68], [-7.693, 13.462, 0.68], [-1.923, 1.923, 2.04], [-1.923, 5.77, 2.04], [-9.616, 9.616, 2.04], [-9.616, 13.462, 2.04], [-5.77, 5.77, 2.04], [-5.77, 9.616, 2.04], [-1.923, 3.846, 3.4], [-1.923, 7.693, 3.4], [-9.616, 11.539, 3.4], [1.923, 3.846, 3.4], [-5.77, 7.693, 3.4], [-5.77, 11.539, 3.4], [-11.539, 11.539, 4.76], [0.0, 3.846, 4.76], [-7.693, 7.693, 4.76], [-7.693, 11.539, 4.76], [-3.846, 3.846, 4.76], [-3.846, 7.693, 4.76], [-0.028, 1.926, 6.169], [-0.01, 5.768, 6.07], [-7.704, 9.613, 6.145], [-7.634, 13.471, 6.119], [-3.816, 5.763, 6.153], [-3.902, 9.615, 6.099], [-1.977, 9.59, 7.404], [-9.555, 13.483, 7.442], [-5.792, 9.623, 7.521], [1.808, 5.763, 7.513], [-1.829, 5.769, 7.519], [-5.75, 13.452, 7.568], [-5.783, 7.628, 8.778], [-9.534, 11.608, 8.853], [-1.889, 7.727, 8.838], [1.868, 3.828, 8.868], [-1.944, 3.838, 8.888], [-5.767, 11.507, 8.97], [0.014, 0.531, 10.004], [-3.854, 7.155, 10.02], [0.009, 2.991, 10.123], [-3.768, 11.339, 10.233], [-3.92, 4.705, 10.166], [-7.698, 11.691, 10.374], [-3.326, 9.155, 11.369], [-7.716, 13.986, 11.416], [-7.758, 9.495, 11.532], [-1.899, 3.803, 11.46], [-0.738, 7.95, 12.402], [0.799, 4.706, 12.718], [0.586, 1.203, 13.05], [-5.075, 7.18, 12.981], [-4.805, 10.847, 13.227], [-7.867, 11.794, 13.031], [-2.29, 5.823, 13.415], [-5.942, 13.762, 13.74], [2.946, 2.619, 14.437], [-1.623, 3.222, 14.19], [-7.153, 9.42, 14.489], [-2.514, 8.461, 14.463], [-3.834, 5.911, 16.047], [-9.659, 11.626, 16.215], [2.991, 5.054, 16.004], [-3.204, 10.847, 15.896], [-6.289, 11.96, 16.149], [-0.337, 6.396, 15.669], [0.731, 3.472, 15.764], [-4.926, 8.733, 16.036], [-8.634, 14.145, 17.535], [-2.551, 8.688, 17.564], [-1.576, 3.788, 17.219], [-7.378, 9.374, 17.462], [1.03, 4.879, 18.508], [-4.845, 10.58, 18.926], [-8.072, 11.729, 19.142], [-2.339, 6.151, 18.754], [-5.229, 7.318, 18.96], [0.391, 1.465, 19.151], [-6.112, 13.594, 18.678], [-0.044, 7.695, 18.686]]}, "structure_relaxed_in_r2scan": {"lattice_angstrom": [[3.846, 3.846, 0.0], [-11.539, 11.539, 0.0], [-3.096, 6.794, 37.497]], "species": ["Au", "Au", "Au", "Au", "Pb", "Pb", "Pb", "Pb", "Au", "Au", "Au", "Au", "Au", "Au", "Au", "Au", "Si", "Si", "Si", "Si", "Si", "Si", "Si", "Si", "Si", "Si", "Si", "Si", "Si", "Si", "Si", "Si", "Si", "Si", "Si", "Si", "Si", "Si", "Si", "Si", "Si", "Si", "Si", "Si", "Si", "Si", "Si", "Si", "Si", "Si", "Si", "Si", "Si", "Si", "Si", "Si", "Si", "Si", "Si", "Si", "Si", "Si", "Si", "Si", "Si", "Si", "Si", "Si", "Si", "Si", "Si", "Si", "Si", "Si", "Si", "Si", "Si", "Si", "Si", "Si", "Si", "Si", "Si", "Si", "Si", "Si", "Si", "Si", "Si", "Si", "Si", "Si", "Si", "Si", "Si", "Si", "Si", "Si", "Si", "Si", "Si", "Si", "Si", "Si", "Si", "Si", "Si", "Si", "Si", "Si", "Si", "Si", "Si", "Si", "Si", "Si", "Si", "Si", "Si", "Si", "Si", "Si", "Si", "Si", "Au", "Au", "Au", "Au", "Au", "Pb", "Pb", "Pb", "Pb", "Au", "Au", "Au", "Au", "Au", "Au", "Au", "Pb", "Pb", "Au", "Au", "Pb", "Pb", "Au", "Au", "Au", "Au", "Au", "Au", "Pb", "Pb", "Au", "Au", "Pb", "Pb", "Au", "Au"], "cartesian_positions_angstrom": [[-0.658, 6.123, -17.22], [0.836, 1.745, -17.18], [-5.869, 12.759, -17.293], [-5.767, 7.565, -16.998], [-3.132, 7.711, -16.068], [-8.074, 11.368, -15.975], [-7.973, 14.873, -15.788], [-3.517, 4.455, -15.633], [-0.109, 3.852, -15.697], [-4.185, 11.428, -15.514], [-5.881, 9.45, -14.495], [-5.97, 5.949, -14.392], [-5.8, 13.376, -14.323], [-1.891, 1.92, -14.313], [1.411, 1.862, -14.356], [-1.296, 5.902, -14.25], [1.879, 3.789, -12.938], [-5.748, 11.358, -12.998], [-1.849, 3.913, -12.934], [-9.677, 11.504, -12.937], [-1.858, 7.854, -12.946], [-5.788, 7.741, -12.834], [-7.701, 11.496, -11.649], [-7.731, 15.347, -11.58], [-3.796, 7.734, -11.591], [-3.794, 3.93, -11.587], [-3.887, 11.514, -11.551], [0.015, 3.85, -11.536], [-7.698, 13.413, -10.239], [-0.009, 1.897, -10.212], [0.012, 5.82, -10.231], [-7.733, 9.61, -10.224], [-3.808, 5.822, -10.2], [-3.833, 9.615, -10.181], [-9.617, 13.434, -8.863], [-5.789, 9.61, -8.864], [-5.792, 13.456, -8.849], [-1.925, 1.931, -8.851], [-1.894, 5.8, -8.841], [-5.745, 5.787, -8.841], [1.921, 3.836, -7.506], [-1.912, 3.858, -7.492], [-5.777, 11.532, -7.493], [-9.628, 11.53, -7.483], [-5.771, 7.703, -7.481], [-1.906, 7.712, -7.476], [-7.699, 7.691, -6.125], [-7.698, 11.536, -6.126], [-3.832, 3.851, -6.12], [-3.841, 7.699, -6.125], [-11.55, 11.539, -6.126], [0.007, 3.845, -6.127], [-7.693, 9.616, -4.76], [-7.693, 13.462, -4.76], [-3.846, 5.77, -4.76], [-3.846, 9.616, -4.76], [0.0, 1.923, -4.76], [0.0, 5.77, -4.76], [-5.77, 5.77, -3.4], [-5.77, 9.616, -3.4], [-1.923, 1.923, -3.4], [-1.923, 5.77, -3.4], [-9.616, 9.616, -3.4], [-9.616, 13.462, -3.4], [-5.77, 7.693, -2.04], [-5.77, 11.539, -2.04], [-1.923, 3.846, -2.04], [-1.923, 7.693, -2.04], [-9.616, 11.539, -2.04], [1.923, 3.846, -2.04], [-3.846, 3.846, -0.68], [-3.846, 7.693, -0.68], [-11.539, 11.539, -0.68], [0.0, 3.846, -0.68], [-7.693, 7.693, -0.68], [-7.693, 11.539, -0.68], [-3.846, 5.77, 0.68], [-3.846, 9.616, 0.68], [0.0, 1.923, 0.68], [0.0, 5.77, 0.68], [-7.693, 9.616, 0.68], [-7.693, 13.462, 0.68], [-1.923, 1.923, 2.04], [-1.923, 5.77, 2.04], [-9.616, 9.616, 2.04], [-9.616, 13.462, 2.04], [-5.77, 5.77, 2.04], [-5.77, 9.616, 2.04], [-1.923, 3.846, 3.4], [-1.923, 7.693, 3.4], [-9.616, 11.539, 3.4], [1.923, 3.846, 3.4], [-5.77, 7.693, 3.4], [-5.77, 11.539, 3.4], [-11.539, 11.539, 4.76], [0.0, 3.846, 4.76], [-7.693, 7.693, 4.76], [-7.693, 11.539, 4.76], [-3.846, 3.846, 4.76], [-3.846, 7.693, 4.76], [-0.022, 1.923, 6.172], [-0.008, 5.768, 6.069], [-7.702, 9.613, 6.145], [-7.632, 13.47, 6.114], [-3.817, 5.763, 6.153], [-3.899, 9.617, 6.095], [-1.975, 9.59, 7.398], [-9.548, 13.478, 7.44], [-5.787, 9.63, 7.516], [1.811, 5.766, 7.507], [-1.831, 5.768, 7.509], [-5.747, 13.452, 7.562], [-5.773, 7.637, 8.768], [-9.525, 11.6, 8.849], [-1.884, 7.726, 8.824], [1.866, 3.828, 8.844], [-1.942, 3.838, 8.888], [-5.768, 11.516, 8.962], [0.013, 0.524, 9.972], [-3.843, 7.148, 9.997], [0.017, 2.984, 10.118], [-3.763, 11.373, 10.209], [-3.914, 4.696, 10.152], [-7.69, 11.658, 10.367], [-3.351, 9.194, 11.317], [-7.711, 13.988, 11.399], [-7.7, 9.469, 11.582], [-1.885, 3.772, 11.466], [-0.707, 8.054, 12.441], [0.831, 4.703, 12.751], [0.564, 1.198, 13.048], [-5.046, 7.243, 12.901], [-4.832, 10.828, 13.23], [-7.893, 11.803, 12.995], [-2.233, 5.89, 13.34], [-5.965, 13.762, 13.743], [2.904, 2.591, 14.399], [-1.632, 3.277, 14.223], [-7.174, 9.471, 14.52], [-2.538, 8.503, 14.462], [-3.84, 5.83, 15.952], [-9.603, 11.654, 16.187], [3.016, 4.999, 15.97], [-3.321, 10.878, 15.858], [-6.252, 11.968, 16.142], [-0.33, 6.31, 15.632], [0.729, 3.442, 15.809], [-4.942, 8.65, 16.081], [-8.643, 14.148, 17.57], [-2.5, 8.76, 17.47], [-1.602, 3.743, 17.218], [-7.361, 9.415, 17.457], [1.007, 4.9, 18.519], [-4.848, 10.46, 19.023], [-8.145, 11.789, 19.2], [-2.326, 6.214, 18.59], [-5.21, 7.246, 18.982], [0.312, 1.489, 19.148], [-6.104, 13.56, 18.6], [-0.047, 7.77, 18.747]]}}, {"contact_face": "(100)", "contact_strains_percent": [-4.3, -4.3], "area_angstrom2": 59.2, "formula": "Au32Pb14Si72", "electron_barrier_eV": 0.59, "hole_barrier_eV": 0.53, "interface_energy_J_per_m2": 0.42, "k_mesh": [4, 4, 1], "largest_force_eV_per_angstrom": 0.072, "relaxation_settled": true, "thickest_mixed_layer_angstrom": 0.0, "contact_atoms": 46, "contact_atoms_over_3.6_angstrom_from_the_semiconductors": 32, "structure_from_the_learned_potential": {"lattice_angstrom": [[7.693, 0.0, 0.0], [0.0, 7.693, 0.0], [2.4, 0.151, 41.681]], "species": ["Pb", "Pb", "Au", "Pb", "Au", "Au", "Pb", "Au", "Au", "Au", "Au", "Au", "Si", "Si", "Si", "Si", "Si", "Si", "Si", "Si", "Si", "Si", "Si", "Si", "Si", "Si", "Si", "Si", "Si", "Si", "Si", "Si", "Si", "Si", "Si", "Si", "Si", "Si", "Si", "Si", "Si", "Si", "Si", "Si", "Si", "Si", "Si", "Si", "Si", "Si", "Si", "Si", "Si", "Si", "Si", "Si", "Si", "Si", "Si", "Si", "Si", "Si", "Si", "Si", "Si", "Si", "Si", "Si", "Si", "Si", "Si", "Si", "Si", "Si", "Si", "Si", "Si", "Si", "Si", "Si", "Si", "Si", "Si", "Si", "Au", "Au", "Au", "Au", "Au", "Au", "Pb", "Pb", "Au", "Au", "Pb", "Pb", "Au", "Au", "Au", "Au", "Pb", "Pb", "Au", "Au", "Au", "Au", "Pb", "Pb", "Au", "Au", "Au", "Au", "Pb", "Pb", "Au", "Au", "Au", "Au"], "cartesian_positions_angstrom": [[1.012, 0.381, -15.452], [5.032, 4.253, -14.725], [5.967, 7.097, -14.432], [1.953, 3.13, -13.669], [0.51, 5.686, -13.728], [6.757, 1.985, -13.544], [3.535, 0.13, -13.131], [4.426, 2.795, -11.97], [5.216, 5.538, -11.992], [7.419, 7.656, -11.756], [7.482, 3.831, -11.606], [2.352, 5.411, -11.632], [7.651, 1.828, -10.261], [7.684, 5.824, -10.224], [3.87, 1.344, -10.123], [3.907, 6.574, -10.081], [1.909, 1.873, -8.915], [1.939, 5.842, -8.867], [5.779, 1.86, -8.838], [5.78, 5.833, -8.822], [1.953, 3.844, -7.574], [5.732, 3.843, -7.539], [1.9, 0.032, -7.446], [5.812, 0.009, -7.402], [3.837, 3.845, -6.143], [3.847, -0.001, -6.109], [0.002, 3.851, -6.182], [0.017, -0.002, -6.066], [3.846, 5.77, -4.76], [3.846, 1.923, -4.76], [0.0, 5.77, -4.76], [0.0, 1.923, -4.76], [5.77, 1.923, -3.4], [5.77, 5.77, -3.4], [1.923, 1.923, -3.4], [1.923, 5.77, -3.4], [5.77, 3.846, -2.04], [5.77, 7.693, -2.04], [1.923, 3.846, -2.04], [1.923, 7.693, -2.04], [0.0, 0.0, -0.68], [0.0, 3.846, -0.68], [3.846, 0.0, -0.68], [3.846, 3.846, -0.68], [0.0, 1.923, 0.68], [0.0, 5.77, 0.68], [3.846, 1.923, 0.68], [3.846, 5.77, 0.68], [1.923, 5.77, 2.04], [1.923, 1.923, 2.04], [5.77, 5.77, 2.04], [5.77, 1.923, 2.04], [1.923, 7.693, 3.4], [1.923, 3.846, 3.4], [5.77, 7.693, 3.4], [5.77, 3.846, 3.4], [3.846, 3.846, 4.76], [3.846, 0.0, 4.76], [0.0, 3.846, 4.76], [0.0, 0.0, 4.76], [3.843, 5.767, 6.126], [3.848, 1.924, 6.121], [7.694, 5.77, 6.12], [7.69, 1.921, 6.127], [5.773, 5.762, 7.481], [1.927, 1.916, 7.483], [1.917, 5.768, 7.49], [5.763, 1.92, 7.492], [1.91, 3.837, 8.845], [5.755, 7.679, 8.846], [5.775, 3.847, 8.856], [1.929, -0.0, 8.858], [3.835, 3.858, 10.194], [3.849, 7.664, 10.239], [7.695, 3.824, 10.237], [7.681, 0.009, 10.193], [3.856, 1.94, 11.542], [0.007, 5.789, 11.548], [3.828, 5.732, 11.629], [7.678, 1.888, 11.619], [5.805, 5.751, 12.921], [1.96, 1.88, 12.909], [5.719, 1.934, 12.984], [1.865, 5.766, 12.998], [6.261, 3.863, 14.37], [2.424, 0.005, 14.375], [5.551, 7.649, 14.35], [1.718, 3.765, 14.355], [0.325, 5.975, 15.239], [4.137, 2.184, 15.22], [0.151, 1.487, 15.979], [3.956, 5.378, 15.937], [6.17, 6.961, 17.09], [2.31, 3.257, 17.152], [3.503, 0.588, 17.673], [-0.405, 4.323, 17.79], [2.578, 5.546, 18.87], [6.259, 1.57, 18.81], [4.302, 3.442, 19.181], [0.629, 7.429, 18.85], [5.364, 6.299, 19.964], [1.465, 2.342, 20.039], [6.285, 3.17, 21.218], [2.217, 7.222, 21.263], [0.391, 5.21, 20.771], [4.405, 1.183, 21.118], [-0.438, 0.495, 22.388], [3.401, 4.362, 22.052], [6.307, 5.346, 23.137], [2.624, 1.586, 23.356], [0.684, 3.509, 23.149], [4.16, 7.007, 23.397], [1.425, 6.159, 24.425], [5.405, 2.648, 24.33], [2.412, 3.561, 25.606], [6.275, 7.348, 25.322], [4.656, 5.171, 25.701], [0.392, 1.706, 25.364]]}, "structure_relaxed_in_r2scan": {"lattice_angstrom": [[7.693, 0.0, 0.0], [0.0, 7.693, 0.0], [2.355, 0.053, 41.735]], "species": ["Pb", "Pb", "Au", "Pb", "Au", "Au", "Pb", "Au", "Au", "Au", "Au", "Au", "Si", "Si", "Si", "Si", "Si", "Si", "Si", "Si", "Si", "Si", "Si", "Si", "Si", "Si", "Si", "Si", "Si", "Si", "Si", "Si", "Si", "Si", "Si", "Si", "Si", "Si", "Si", "Si", "Si", "Si", "Si", "Si", "Si", "Si", "Si", "Si", "Si", "Si", "Si", "Si", "Si", "Si", "Si", "Si", "Si", "Si", "Si", "Si", "Si", "Si", "Si", "Si", "Si", "Si", "Si", "Si", "Si", "Si", "Si", "Si", "Si", "Si", "Si", "Si", "Si", "Si", "Si", "Si", "Si", "Si", "Si", "Si", "Au", "Au", "Au", "Au", "Au", "Au", "Pb", "Pb", "Au", "Au", "Pb", "Pb", "Au", "Au", "Au", "Au", "Pb", "Pb", "Au", "Au", "Au", "Au", "Pb", "Pb", "Au", "Au", "Au", "Au", "Pb", "Pb", "Au", "Au", "Au", "Au"], "cartesian_positions_angstrom": [[1.1, 0.398, -15.429], [5.101, 4.237, -14.676], [5.927, 7.144, -14.422], [1.975, 3.175, -13.654], [0.479, 5.682, -13.768], [6.839, 1.979, -13.623], [3.503, 0.112, -13.093], [4.532, 2.694, -12.003], [5.141, 5.503, -12.006], [7.417, 7.652, -11.776], [7.449, 3.831, -11.618], [2.28, 5.473, -11.618], [7.638, 1.828, -10.277], [7.667, 5.818, -10.231], [3.881, 1.334, -10.113], [3.904, 6.573, -10.079], [1.902, 1.872, -8.938], [1.94, 5.834, -8.873], [5.786, 1.856, -8.828], [5.767, 5.826, -8.813], [1.947, 3.836, -7.582], [5.734, 3.836, -7.532], [1.892, 0.032, -7.467], [5.811, 0.006, -7.398], [3.832, 3.843, -6.143], [3.837, 0.001, -6.119], [0.006, 3.85, -6.183], [0.02, -0.001, -6.069], [3.846, 5.77, -4.76], [3.846, 1.923, -4.76], [0.0, 5.77, -4.76], [0.0, 1.923, -4.76], [5.77, 1.923, -3.4], [5.77, 5.77, -3.4], [1.923, 1.923, -3.4], [1.923, 5.77, -3.4], [5.77, 3.846, -2.04], [5.77, 7.693, -2.04], [1.923, 3.846, -2.04], [1.923, 7.693, -2.04], [0.0, 0.0, -0.68], [0.0, 3.846, -0.68], [3.846, 0.0, -0.68], [3.846, 3.846, -0.68], [0.0, 1.923, 0.68], [0.0, 5.77, 0.68], [3.846, 1.923, 0.68], [3.846, 5.77, 0.68], [1.923, 5.77, 2.04], [1.923, 1.923, 2.04], [5.77, 5.77, 2.04], [5.77, 1.923, 2.04], [1.923, 7.693, 3.4], [1.923, 3.846, 3.4], [5.77, 7.693, 3.4], [5.77, 3.846, 3.4], [3.846, 3.846, 4.76], [3.846, 0.0, 4.76], [0.0, 3.846, 4.76], [0.0, 0.0, 4.76], [3.841, 5.767, 6.128], [3.847, 1.925, 6.123], [7.695, 5.772, 6.121], [7.691, 1.921, 6.129], [5.773, 5.763, 7.481], [1.927, 1.92, 7.487], [1.915, 5.768, 7.497], [5.764, 1.924, 7.495], [1.908, 3.838, 8.854], [5.754, 7.682, 8.845], [5.774, 3.852, 8.859], [1.929, 0.003, 8.86], [3.837, 3.867, 10.199], [3.85, 7.673, 10.24], [7.69, 3.829, 10.243], [7.679, 0.023, 10.194], [3.851, 1.946, 11.538], [0.008, 5.797, 11.539], [3.833, 5.747, 11.631], [7.665, 1.901, 11.628], [5.816, 5.764, 12.919], [1.954, 1.894, 12.899], [5.703, 1.948, 12.994], [1.864, 5.79, 12.984], [6.253, 3.877, 14.394], [2.422, 0.023, 14.38], [5.519, 7.654, 14.359], [1.706, 3.781, 14.35], [0.284, 6.003, 15.196], [4.113, 2.23, 15.205], [0.172, 1.452, 16.097], [3.931, 5.381, 16.018], [6.217, 6.939, 17.16], [2.379, 3.233, 17.224], [3.488, 0.537, 17.532], [-0.401, 4.274, 17.61], [2.56, 5.544, 18.862], [6.231, 1.604, 18.792], [4.253, 3.401, 19.35], [0.663, 7.48, 18.88], [5.349, 6.236, 19.902], [1.428, 2.368, 20.007], [6.396, 3.2, 21.193], [2.282, 7.385, 21.217], [0.419, 5.333, 20.826], [4.658, 1.07, 21.233], [-0.37, 0.412, 22.391], [3.368, 4.422, 22.049], [6.215, 5.302, 23.119], [2.821, 1.748, 23.322], [0.7, 3.532, 23.194], [3.986, 6.94, 23.496], [1.401, 6.084, 24.591], [5.449, 2.645, 24.379], [2.381, 3.516, 25.719], [6.271, 7.276, 25.231], [4.675, 5.108, 25.788], [0.438, 1.601, 25.301]]}}, {"contact_face": "(100)", "contact_strains_percent": [6.9, 6.9], "area_angstrom2": 74.0, "formula": "Au34Pb14Si90", "electron_barrier_eV": 0.64, "hole_barrier_eV": 0.47, "interface_energy_J_per_m2": 0.48, "k_mesh": [4, 4, 1], "largest_force_eV_per_angstrom": 0.066, "relaxation_settled": true, "thickest_mixed_layer_angstrom": 0.0, "contact_atoms": 48, "contact_atoms_over_3.6_angstrom_from_the_semiconductors": 30, "structure_from_the_learned_potential": {"lattice_angstrom": [[3.846, 7.693, 0.0], [-7.693, 3.846, 0.0], [0.068, -2.55, 39.066]], "species": ["Pb", "Pb", "Au", "Au", "Au", "Pb", "Pb", "Au", "Au", "Au", "Au", "Au", "Au", "Si", "Si", "Si", "Si", "Si", "Si", "Si", "Si", "Si", "Si", "Si", "Si", "Si", "Si", "Si", "Si", "Si", "Si", "Si", "Si", "Si", "Si", "Si", "Si", "Si", "Si", "Si", "Si", "Si", "Si", "Si", "Si", "Si", "Si", "Si", "Si", "Si", "Si", "Si", "Si", "Si", "Si", "Si", "Si", "Si", "Si", "Si", "Si", "Si", "Si", "Si", "Si", "Si", "Si", "Si", "Si", "Si", "Si", "Si", "Si", "Si", "Si", "Si", "Si", "Si", "Si", "Si", "Si", "Si", "Si", "Si", "Si", "Si", "Si", "Si", "Si", "Si", "Si", "Si", "Si", "Si", "Si", "Si", "Si", "Si", "Si", "Si", "Si", "Si", "Si", "Au", "Au", "Au", "Au", "Pb", "Au", "Pb", "Au", "Au", "Au", "Au", "Pb", "Pb", "Au", "Au", "Au", "Au", "Pb", "Pb", "Au", "Au", "Au", "Au", "Pb", "Pb", "Au", "Au", "Au", "Au", "Pb", "Pb", "Au", "Au", "Au", "Au"], "cartesian_positions_angstrom": [[-1.758, 3.107, -16.23], [-3.61, 8.971, -15.524], [1.14, 5.979, -15.12], [-3.815, 11.863, -15.097], [-1.645, 5.838, -15.149], [-4.49, 5.68, -14.53], [-0.15, 9.366, -14.48], [0.238, 2.975, -14.177], [2.181, 4.46, -12.972], [2.0, 7.619, -13.072], [-1.974, 7.613, -12.991], [-2.045, 4.036, -12.968], [-5.862, 3.595, -13.008], [0.071, 3.827, -11.75], [0.05, 7.69, -11.636], [-3.798, 7.732, -11.463], [-3.937, 3.821, -11.557], [3.815, 7.688, -11.518], [0.007, 5.74, -10.312], [0.03, 1.969, -10.26], [0.0, 9.589, -10.218], [-3.89, 5.752, -10.203], [-3.826, 9.641, -10.13], [-1.914, 5.754, -8.898], [1.892, 5.769, -8.853], [-1.902, 1.942, -8.881], [-5.789, 5.78, -8.825], [-1.891, 9.617, -8.806], [1.923, 7.706, -7.505], [-1.917, 3.852, -7.5], [-1.915, 7.669, -7.492], [1.912, 3.857, -7.475], [-5.763, 3.855, -7.466], [0.006, 7.693, -6.128], [-3.835, 3.852, -6.121], [-3.845, 7.69, -6.128], [-7.698, 3.844, -6.124], [-0.006, 3.848, -6.12], [0.0, 9.616, -4.76], [-3.846, 5.77, -4.76], [-3.846, 9.616, -4.76], [0.0, 1.923, -4.76], [0.0, 5.77, -4.76], [1.923, 5.77, -3.4], [-1.923, 1.923, -3.4], [-1.923, 5.77, -3.4], [-1.923, 9.616, -3.4], [-5.77, 5.77, -3.4], [1.923, 7.693, -2.04], [-1.923, 3.846, -2.04], [-1.923, 7.693, -2.04], [-5.77, 3.846, -2.04], [-5.77, 7.693, -2.04], [-3.846, 7.693, -0.68], [-7.693, 3.846, -0.68], [0.0, 3.846, -0.68], [0.0, 7.693, -0.68], [-3.846, 3.846, -0.68], [-3.846, 9.616, 0.68], [0.0, 1.923, 0.68], [0.0, 5.77, 0.68], [0.0, 9.616, 0.68], [-3.846, 5.77, 0.68], [-1.923, 5.77, 2.04], [-1.923, 9.616, 2.04], [-5.77, 5.77, 2.04], [1.923, 5.77, 2.04], [-1.923, 1.923, 2.04], [-1.923, 7.693, 3.4], [-5.77, 3.846, 3.4], [-5.77, 7.693, 3.4], [1.923, 7.693, 3.4], [-1.923, 3.846, 3.4], [0.0, 3.846, 4.76], [0.0, 7.693, 4.76], [-3.846, 3.846, 4.76], [-3.846, 7.693, 4.76], [-3.846, 11.539, 4.76], [0.009, 5.768, 6.123], [0.013, 9.609, 6.132], [-3.864, 5.771, 6.117], [-3.861, 9.615, 6.123], [-0.004, 1.929, 6.13], [-1.932, 5.72, 7.448], [-1.932, 9.625, 7.466], [-1.91, 1.866, 7.517], [-5.778, 5.839, 7.502], [1.921, 5.779, 7.516], [-1.925, 7.652, 8.763], [-5.777, 3.89, 8.801], [-1.933, 3.804, 8.834], [1.915, 3.904, 8.935], [1.977, 7.653, 8.947], [-3.879, 3.824, 10.152], [-0.044, 7.65, 10.175], [-3.773, 7.721, 10.22], [-0.072, 3.863, 10.265], [-7.591, 3.85, 10.316], [-0.457, 9.583, 11.438], [-3.903, 5.756, 11.476], [-0.286, 5.783, 11.583], [-2.924, 9.529, 11.555], [-0.076, 1.978, 11.71], [-2.268, 1.607, 12.792], [3.562, 7.368, 12.999], [-2.168, 6.15, 13.025], [-5.71, 5.791, 13.028], [1.494, 5.277, 13.666], [-2.871, 8.94, 13.956], [-3.666, 3.415, 14.48], [-0.304, 7.857, 14.373], [-0.139, 2.656, 14.626], [-6.443, 4.005, 15.331], [-1.096, 5.363, 15.441], [2.123, 7.941, 15.938], [-4.05, 6.636, 15.555], [1.182, 4.242, 16.61], [-4.752, 2.904, 17.309], [-1.812, 3.118, 16.84], [-3.48, 9.377, 16.698], [-1.172, 7.46, 17.508], [-6.563, 5.342, 17.993], [1.833, 6.278, 18.42], [-3.277, 5.124, 18.216], [-2.86, 1.529, 18.796], [-4.538, 7.634, 18.69], [-2.472, 9.812, 19.729], [-0.455, 4.437, 19.246], [-0.678, 0.386, 20.034], [-2.428, 6.813, 20.452], [0.315, 7.327, 20.68], [-4.931, 5.631, 20.706], [-3.238, 3.279, 21.199], [-5.37, 8.792, 21.491], [0.217, 2.582, 21.487], [-1.437, 8.748, 22.416], [-0.768, 5.249, 22.199], [-6.353, 3.811, 22.276]]}, "structure_relaxed_in_r2scan": {"lattice_angstrom": [[3.846, 7.693, 0.0], [-7.693, 3.846, 0.0], [0.092, -2.564, 39.013]], "species": ["Pb", "Pb", "Au", "Au", "Au", "Pb", "Pb", "Au", "Au", "Au", "Au", "Au", "Au", "Si", "Si", "Si", "Si", "Si", "Si", "Si", "Si", "Si", "Si", "Si", "Si", "Si", "Si", "Si", "Si", "Si", "Si", "Si", "Si", "Si", "Si", "Si", "Si", "Si", "Si", "Si", "Si", "Si", "Si", "Si", "Si", "Si", "Si", "Si", "Si", "Si", "Si", "Si", "Si", "Si", "Si", "Si", "Si", "Si", "Si", "Si", "Si", "Si", "Si", "Si", "Si", "Si", "Si", "Si", "Si", "Si", "Si", "Si", "Si", "Si", "Si", "Si", "Si", "Si", "Si", "Si", "Si", "Si", "Si", "Si", "Si", "Si", "Si", "Si", "Si", "Si", "Si", "Si", "Si", "Si", "Si", "Si", "Si", "Si", "Si", "Si", "Si", "Si", "Si", "Au", "Au", "Au", "Au", "Pb", "Au", "Pb", "Au", "Au", "Au", "Au", "Pb", "Pb", "Au", "Au", "Au", "Au", "Pb", "Pb", "Au", "Au", "Au", "Au", "Pb", "Pb", "Au", "Au", "Au", "Au", "Pb", "Pb", "Au", "Au", "Au", "Au"], "cartesian_positions_angstrom": [[-1.744, 3.159, -16.218], [-3.635, 9.028, -15.392], [1.114, 5.859, -15.092], [-3.772, 11.935, -15.053], [-1.7, 5.869, -15.139], [-4.511, 5.631, -14.429], [-0.159, 9.414, -14.52], [0.206, 3.041, -14.172], [2.167, 4.434, -12.903], [1.993, 7.572, -13.083], [-1.942, 7.672, -12.998], [-2.035, 4.051, -12.911], [-5.867, 3.487, -12.971], [0.066, 3.819, -11.696], [0.072, 7.685, -11.629], [-3.765, 7.717, -11.456], [-3.946, 3.828, -11.542], [3.803, 7.683, -11.524], [0.009, 5.74, -10.299], [0.028, 1.954, -10.252], [0.011, 9.585, -10.225], [-3.886, 5.75, -10.193], [-3.828, 9.636, -10.135], [-1.911, 5.752, -8.89], [1.896, 5.761, -8.851], [-1.904, 1.936, -8.874], [-5.787, 5.778, -8.822], [-1.887, 9.617, -8.816], [1.924, 7.699, -7.504], [-1.915, 3.849, -7.497], [-1.918, 7.67, -7.496], [1.914, 3.853, -7.471], [-5.758, 3.85, -7.466], [0.004, 7.693, -6.129], [-3.833, 3.851, -6.12], [-3.842, 7.69, -6.126], [-7.696, 3.843, -6.125], [-0.005, 3.848, -6.116], [0.0, 9.616, -4.76], [-3.846, 5.77, -4.76], [-3.846, 9.616, -4.76], [0.0, 1.923, -4.76], [0.0, 5.77, -4.76], [1.923, 5.77, -3.4], [-1.923, 1.923, -3.4], [-1.923, 5.77, -3.4], [-1.923, 9.616, -3.4], [-5.77, 5.77, -3.4], [1.923, 7.693, -2.04], [-1.923, 3.846, -2.04], [-1.923, 7.693, -2.04], [-5.77, 3.846, -2.04], [-5.77, 7.693, -2.04], [-3.846, 7.693, -0.68], [-7.693, 3.846, -0.68], [0.0, 3.846, -0.68], [0.0, 7.693, -0.68], [-3.846, 3.846, -0.68], [-3.846, 9.616, 0.68], [0.0, 1.923, 0.68], [0.0, 5.77, 0.68], [0.0, 9.616, 0.68], [-3.846, 5.77, 0.68], [-1.923, 5.77, 2.04], [-1.923, 9.616, 2.04], [-5.77, 5.77, 2.04], [1.923, 5.77, 2.04], [-1.923, 1.923, 2.04], [-1.923, 7.693, 3.4], [-5.77, 3.846, 3.4], [-5.77, 7.693, 3.4], [1.923, 7.693, 3.4], [-1.923, 3.846, 3.4], [0.0, 3.846, 4.76], [0.0, 7.693, 4.76], [-3.846, 3.846, 4.76], [-3.846, 7.693, 4.76], [-3.846, 11.539, 4.76], [0.011, 5.769, 6.12], [0.01, 9.608, 6.134], [-3.863, 5.77, 6.115], [-3.857, 9.614, 6.125], [0.003, 1.93, 6.13], [-1.929, 5.726, 7.441], [-1.932, 9.622, 7.475], [-1.908, 1.87, 7.512], [-5.773, 5.837, 7.505], [1.921, 5.784, 7.513], [-1.924, 7.646, 8.766], [-5.774, 3.891, 8.804], [-1.922, 3.809, 8.821], [1.926, 3.91, 8.93], [1.982, 7.658, 8.942], [-3.866, 3.85, 10.132], [-0.035, 7.65, 10.162], [-3.768, 7.736, 10.23], [-0.058, 3.864, 10.258], [-7.593, 3.84, 10.32], [-0.424, 9.609, 11.396], [-3.895, 5.762, 11.478], [-0.28, 5.783, 11.565], [-2.883, 9.522, 11.571], [-0.075, 1.979, 11.692], [-2.262, 1.627, 12.78], [3.593, 7.356, 12.966], [-2.141, 6.188, 12.995], [-5.709, 5.822, 13.034], [1.522, 5.283, 13.632], [-2.841, 8.921, 13.981], [-3.712, 3.435, 14.432], [-0.252, 7.812, 14.38], [-0.143, 2.691, 14.645], [-6.48, 3.966, 15.338], [-1.07, 5.323, 15.416], [2.136, 7.938, 15.963], [-4.015, 6.64, 15.522], [1.23, 4.26, 16.593], [-4.803, 2.918, 17.34], [-1.971, 3.121, 16.764], [-3.552, 9.349, 16.711], [-1.173, 7.46, 17.446], [-6.555, 5.35, 18.001], [1.745, 6.292, 18.43], [-3.323, 5.198, 18.191], [-2.921, 1.522, 18.807], [-4.561, 7.702, 18.769], [-2.497, 9.862, 19.732], [-0.535, 4.373, 19.183], [-0.699, 0.4, 20.008], [-2.374, 6.846, 20.408], [0.353, 7.298, 20.711], [-4.863, 5.631, 20.691], [-3.309, 3.245, 21.179], [-5.335, 8.754, 21.54], [0.265, 2.609, 21.402], [-1.384, 8.767, 22.383], [-0.77, 5.224, 22.148], [-6.313, 3.864, 22.297]]}}], "run_times": ["structure search with the learned potential PET-MAD, 4 runs (118 to 160 atoms): 556 to 747 s each on 16 vCPUs (AMD EPYC, Intel Xeon).", "r²SCAN relaxation in our DFT code, 4 runs (118 to 160 atoms): 155 to 512 s each on 16 vCPUs (AMD EPYC, Intel Xeon).", "r²SCAN single point in our DFT code (160 atoms): 529 s on 16 vCPUs (AMD EPYC).", "r²SCAN single point in our DFT code, 3 runs (118 to 160 atoms): 141 to 207 s each on 16 vCPUs (AMD EPYC, Intel Xeon)."]}